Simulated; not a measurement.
{"formula": "KLiPa2S5", "space_group": "I4/mcm", "property": "magnetic ground state among collinear orders", "method": {"name": "r²SCAN", "program": "dft", "known_error": "On compounds of Ce, Yb and the actinides in our tests, it told rightly whether a magnet has a net moment or is an antiferromagnet in 29 of 41, and gave moments to 30 of 43 that have no magnetic order. Its competing phases and elements may have used any of our builds. Put on one zero, their energies agreed within 0.13 meV per atom in nine of ten, but about one magnetic run in fifty ended in another state."}, "notes": ["The moments are spins alone, and a site's is that within a sphere whose radius is about 0.4 of its atom's shortest bond.", "A label such as S1 counts that element's sites, in the structure's order.", "The values with spin–orbit coupling rest on a further run, with no atom moved and the spins started along c. All the others leave it out.", "Few compounds of Pa have been made, so a missing competing phase is likelier than usual.", "A partly filled 5f shell has several states in r²SCAN, and a calculation can end in one that is up to 0.1 eV per atom above the lowest, with another gap and another ranking of the magnetic orders.", "The moments on protactinium are the spins alone, without the orbital moment, which opposes the spin and is usually as large or larger. The real moments on protactinium, and their order, may be quite different, or they may vanish.", "r²SCAN puts the filled 5f levels of protactinium too high and the empty ones too low, so the real gap may be much wider than r²SCAN's.", "With spin–orbit coupling a gap in r²SCAN is usually too narrow, so it needn't be nearer the real one than the gap without."], "caution": "Some of these results are doubtful; see the notes after them.", "values": {"magnetic_order": "ferromagnetic", "kind_of_order_is_decided_in_this_method": false, "net_moment_μB_per_formula_unit": 2.0, "magnetisation_T": 0.11, "site_moments_μB": {"Pa": 0.8, "S1": -0.03}, "with_spin_orbit": {"sizes_of_spin_moments_μB": {"Pa": 0.72}, "net_spin_moment_μB_per_formula_unit": 1.87}, "without_it_on_the_same_k_points": {"sizes_of_spin_moments_μB": {"Pa": 0.8}, "net_spin_moment_μB_per_formula_unit": 2.0}}, "structure": {"cell": {"a": 7.619, "c": 14.012}, "sites": [["K", "4a", 0, 0, 0.25], ["Li", "4b", 0, 0.5, 0.25], ["Pa", "8h", 0.16, 0.66, 0], ["S", "4c", 0, 0, 0], ["S", "16l", 0.1464, 0.6464, 0.3763]], "relaxed_in": "r²SCAN", "starting_structure": "a calculated one from the Alexandria database"}, "ground_state": {"method": "r²SCAN", "program": "dft", "energy_above_hull_meV_per_atom": 0}, "notes_on_the_results": {"notes": ["By their coarse meshes of k-points, the list's energies can be several meV off.", "The magnetic order is undecided, since the lowest states are too close to rank with confidence. One of them has opposed spins and no net moment, and the values are for another. The pairs that S bridges at over 140° are Pa–S–Pa at 5.73 Å (180°).", "This is the lowest state found from 11 collinear starts. The list's distances and energies, per Pa, are from rougher runs with fewer k-points, on the structure relaxed from parallel spins. With the full k-points, and relaxed only where that promised a gain, the best other state lies within 0.1 meV per Pa of it. The list leaves out further states, from +47 up."]}}